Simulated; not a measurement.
{"formula": "Zr3AlC2", "space_group": "P6_3/mmc", "property": "Seebeck coefficient against doping and temperature", "of": {"carriers": "holes"}, "method": {"name": "Boltzmann equation at a constant relaxation time, on r²SCAN's bands with spin–orbit coupling", "program": "The DFT code and BoltzTraP2 26.3.1", "known_error": "In our tests on six undoped semimetals at 300 K, it had the wrong sign in four, and missed the measured coefficients by 9 to 177 μV/K. In later tests with the DFT code on ScAs and WSi₂, whose bands overlap by over 1 eV, it had the right signs, and missed their small coefficients by up to 7 μV/K. Our only test on a doped crystal whose bands overlap by over 0.1 eV in r²SCAN was Cu₃SbSe₄, which is really a semiconductor, and there it missed measured coefficients by up to 340 μV/K. Our checks add no k-points between the lines that a note describes, so a value can occasionally be off by several times what they show, above all where many bands cross near an edge, as in a supercell."}, "notes": ["Each mass is that of one parabolic band with as many holes and the same conductivity or Seebeck coefficient. Those are of the holes alone, and count the undoped crystal's own among them.", "The values without an axis are for grains of all orientations side by side.", "While one sign of carrier conducts, the coefficient depends on how the relaxation time changes with energy, and not on its length. The second set of values has scattering in proportion to the density of states, which in doped crystals missed measurements by more, nearly always falling short, and sometimes had the wrong sign. Among undoped semimetals it had the measured sign in CoSi, NbP, NbAs, TaAs and ScAs, but on r²SCAN's bands not in Fe₂VAl.", "Doping only moves the Fermi level in the static crystal's bands, which is crude at 10²¹ per cm³. Phonon drag and polarons are left out, and whether the crystal can be so doped or so heated isn't calculated."], "caution": "Some of these results are doubtful; see the notes after them.", "structure": {"cell": {"a": 3.335, "c": 19.938}, "sites": [["Zr", "2a", 0, 0, 0], ["Zr", "4f", "1/3", "2/3", 0.1304], ["Al", "2b", 0, 0, 0.25], ["C", "4f", "1/3", "2/3", 0.5709]], "relaxed_in": "r²SCAN", "starting_structure": "a calculated one from the Open Quantum Materials Database"}, "values": {"net_doping_per_cm3": [1e+18, 1e+19, 1e+20, 1e+21], "seebeck_coefficient_microvolt_per_K": {"300 K": [7, 7, 7, 8], "600 K": [13, 13, 13, 13], "900 K": [14, 14, 15, 15]}, "seebeck_coefficient_with_scattering_by_density_of_states_microvolt_per_K": {"300 K": [10, 10, 10, 6], "600 K": [8, 8, 9, 7], "900 K": [5, 5, 6, 5]}, "seebeck_coefficient_by_axis_microvolt_per_K": {"a": {"300 K": [8, 8, 8, 7], "600 K": [14, 14, 14, 13], "900 K": [17, 17, 17, 16]}, "c": {"300 K": [-3, -3, -1, 14], "600 K": [-6, -6, -4, 12], "900 K": [-12, -12, -11, 4]}}, "conductivity_over_relaxation_time_1e18_per_ohm_m_s": {"300 K": [240, 240, 240, 260], "600 K": [240, 240, 240, 260], "900 K": [250, 250, 250, 260]}, "conductivity_over_relaxation_time_by_axis_1e18_per_ohm_m_s": {"a": {"300 K": [330, 330, 340, 360], "600 K": [330, 330, 340, 350], "900 K": [330, 330, 340, 350]}, "c": {"300 K": [55, 55, 55, 58], "600 K": [61, 61, 61, 63], "900 K": [67, 67, 67, 67]}}, "undoped_seebeck_coefficient_microvolt_per_K": {"300 K": 7, "600 K": 13, "900 K": 14}, "undoped_seebeck_coefficient_with_scattering_by_density_of_states_microvolt_per_K": {"300 K": 10, "600 K": 8, "900 K": 5}, "undoped_seebeck_coefficient_by_axis_microvolt_per_K": {"a": {"300 K": 8, "600 K": 14, "900 K": 17}, "c": {"300 K": -3, "600 K": -6, "900 K": -12}}, "undoped_conductivity_over_relaxation_time_1e18_per_ohm_m_s": {"300 K": 240, "600 K": 240, "900 K": 250}, "undoped_conductivity_over_relaxation_time_by_axis_1e18_per_ohm_m_s": {"a": {"300 K": 330, "600 K": 330, "900 K": 330}, "c": {"300 K": 55, "600 K": 61, "900 K": 67}}, "undoped_carriers_of_each_sign_per_cm3": {"300 K": 6.3e+21, "600 K": 6.3e+21, "900 K": 6.3e+21}, "fermi_level_below_the_valence_band_top_eV": {"300 K": [1.18, 1.18, 1.19, 1.24], "600 K": [1.18, 1.18, 1.19, 1.24], "900 K": [1.18, 1.18, 1.18, 1.24]}, "conductivity_mass_in_electron_masses": {"300 K": [1.2, 1.2, 1.2, 1.3], "600 K": [1.2, 1.2, 1.3, 1.3], "900 K": [1.3, 1.3, 1.3, 1.3]}, "seebeck_mass_in_electron_masses": {"300 K": [1.2, 1.2, 1.2, 0.87], "600 K": [1.1, 1.1, 1.1, 0.92], "900 K": [1.0, 1.0, 1.0, 0.89]}, "highest_power_factor_over_relaxation_time_1e10_W_per_m_K2_s": {"300 K": 1.6, "600 K": 4.4, "900 K": 6.0}, "doping_at_that_power_factor_per_cm3": {"300 K": 1e+21, "600 K": 1e+21, "900 K": 1e+21}, "seebeck_coefficient_at_that_power_factor_microvolt_per_K": {"300 K": 8, "600 K": 13, "900 K": 15}, "overlap_of_these_bands_eV": 2.09}, "ground_state": {"method": "r²SCAN", "program": "dft", "energy_above_hull_meV_per_atom": 18, "magnetic_order": "none"}, "notes_on_the_results": {"notes": ["The undoped crystal's own electrons and holes change the coefficient by 10 μV/K or more up to 10²¹ per cm³ at 300 K, up to 10²¹ at 600 K and up to 10²¹ at 900 K, and the second set's often at heavier doping and lower temperature too. Those values hang on the overlap, and on giving electrons and holes the same relaxation time. r²SCAN can close a real gap. HSE06 gives these bands no gap.", "The bands have an overlap of 2.09 eV, against an overlap of 2.09 eV without spin–orbit coupling. A narrow gap or an overlap can change much with the method, and these results with it.", "The sums count the calculated bands' states within 1.2 eV of the band edges, with BoltzTraP2's limit on the Fermi function's argument (fd._FD_XMAX) set to 60. For the second set, our script finds the mean squared velocity at each energy in bins of 0.005 meV, on up to eight randomly shifted k-meshes.", "BoltzTraP2 interpolated the bands from 2,052 k-points that symmetry leaves distinct, and misses further points in and around the overlap by about 3 meV. The crystal's lattice planes lie up to 19.9 Å apart, so each k-point near a band edge was put on a line of 16 across the zone, at right angles to those planes. As a check, the sums were repeated with lines of half as many, and with a Fourier series that is smoother from one line to the next, and on a coarser mesh of the interpolated bands, each time with other random shifts. That changes the given tables of Seebeck coefficients and conductivities by 2% or less, with a coefficient's size taken as at least 86 μV/K and at most 500.", "If the real crystal has a gap, even HSE06 may leave it too narrow or closed, since the structure was relaxed without one, which can move the bonds that set it.", "The undoped values hang on the overlap, and the coefficient above all on the assumption that electrons and holes have the same relaxation time.", "The highest power factor is sought among the dopings of 10¹⁷ to 10²¹ per cm³ that give the coefficient the carriers' own sign, and leave the Fermi level within 0.5 eV of the overlap. At 300 and 900 K it is still rising at one of those limits. At 300, 600 and 900 K its coefficient is under 100 μV/K in size, so the carriers' own conduction of heat would leave a poor thermoelectric."]}, "run_times": {"this_property": ["r²SCAN+SOC single point with band energies, 10 runs (12 atoms, 432 k-points): from 15 s (bands at 32 k-points) to 3.9 min (bands at 232 k-points) on 16 vCPUs, summing to 16 min.", "BoltzTraP2, band interpolation and Boltzmann transport, 4 runs (12 atoms, 18 bands): from 1.8 min (1,656 irreducible k-points) to 3.2 min (2,052 irreducible k-points) on 4 vCPUs (AMD EPYC), summing to 9.0 min.", "Together these used 4.9 vCPU-hours."]}}